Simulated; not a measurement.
{"material": "amorphous Al₂Hf₂O₇ on GaAs", "family": "amorphous insulators on silicon, germanium and other cubic channels", "design": {"channel": "GaAs", "host": "Hf", "guest": "Al", "share": 0.5, "nitrogen": 0}, "what": "one periodic stack of amorphous Al₂Hf₂O₇ and GaAs(001), with two interfaces", "formula": "Al26Ga48Hf26As40O103", "method": "A stack is periodic, with two abrupt interfaces on GaAs(001), and has no native oxide, interlayer, hydrogen or fixed charge. Both of the channel's faces end in Ga. The insulator has just enough extra anions to take the electrons of the faces' cut bonds. The insulator was melted and quenched between the faces by the learned potential PET-MAD, with every mass set to 25 u, under restraints that keep the channel whole, its back bonds free of anions, the anions apart and the film unpolarised. Then r²SCAN relaxed it for up to about eight steps at one k-point, with the channel's inner planes held, and lined up the two sides by the potentials at their atoms. The insulator's edges are medians over 6 cells of the glass alone, which PET-MAD quenched and r²SCAN relaxed. They are from PBE0 with 1/ε∞ of exact exchange, in one snapshot of PET-MAD's zero-point and 300 K vibrations. The channel's edges are HSE06's at r²SCAN's lattice, with the valence edge raised as spin–orbit coupling raises r²SCAN's. The code is our DFT code, but for the channel's lattice and spin–orbit shift and the glass's ε∞, which are VASP's.", "check_against_measurements": {"summary": "This method failed its check, against internal photoemission from one group on 12 channels and photoemission from seven groups on silicon. Between channels, a change in the insulator's conduction edge over the channel's valence edge was 0.68 eV off (root mean square), where 0.5 was allowed and predicting no change gives 0.70. A change of insulator was 0.69 eV off for electrons, against 0.64, and 0.87 for holes, against 0.92. Without silica, both were about twice as far off as predicting no change. Against internal photoemission, the conduction edges of insulators other than silica lay 0.5 eV too low on silicon, on average, and 0.5 eV too high on germanium. Barriers for holes were 0.7 eV too high on average, and Al₂O₃'s and HfO₂'s on silicon 0.9 to 2.3 eV too high. Nine of the alloy channels weren't compared, SiGe among them. The channel's gap, which the barrier for electrons subtracts, is unchecked, as are the density, the permittivity and the bonds.", "properties": {}}, "caveats": ["The potential feels no long-range field, and it sets where the ions near the interface end up, and so the interface's dipole. Melting eight pairs again in r²SCAN moved their mean barriers by up to 0.7 eV, and the standard errors leave that out.", "A stack has a gap if r²SCAN gives it over 0.3 eV at its one k-point. The others are averaged in, and the mean is unsound if they are the majority.", "By our own rule, a cell is partly crystallised if its cations' strongest Bragg peak is over half a perfect crystal's. Glassy ones have 0.15 to 0.4 of it, and some lie between.", "The hybrid's gaps of these glasses can miss those of real films by about 2 eV either way. Silica's is 9.9 eV against a measured 8.9 (Afanas'ev and Stesmans, 2000)."], "against_photoemission": "This very pair wasn't compared. In the check's Al₂O₃ on GaAs, the insulator's conduction edge over the channel's valence edge is 0.12 eV below one group's measured value, and the barrier for holes is 1.19 eV above what follows from that group's gap of the insulator. In the check's AlLaO₃ on GaAs, the insulator's conduction edge over the channel's valence edge is 0.48 eV above one group's measured value, and the barrier for holes is 0.13 eV below what follows from that group's gap of the insulator. This design may miss by another amount.", "this_stack": {"electron_barrier_ev": 2.35, "hole_barrier_ev": 3.061, "r2scan_gap_at_one_k_point_ev": 1.738}, "mean_of_all_stacks": {"electron_barrier_ev": 2.198, "hole_barrier_ev": 3.213, "percent_with_a_gap": 100.0}, "partly_crystallised": false, "strongest_bragg_peak_of_the_cations": 0.2, "mean_atom_of_the_channel_faces": {"bonds_to_insulator_anions": 2.0, "bonds_to_insulator_cations": 0.188, "bonds_along_the_face": 0.0, "share_with_under_four_bonds": 0.0}, "largest_force_left_ev_angstrom": 0.072, "quench_ps": 13.8, "structure_from_learned_potential": {"lattice_angstrom": [[11.336, 0.0, 0.0], [0.0, 11.336, 0.0], [0.0, 0.0, 31.376]], "sites_fractional": [["Ga", 0.0031, 0.0108, 0.4475], ["Ga", 0.2768, 0.2838, 0.4516], ["Ga", 0.0311, 0.5331, 0.4583], ["Ga", 0.2444, 0.7435, 0.4486], ["Ga", 0.464, 0.9687, 0.4479], ["Ga", 0.7718, 0.2539, 0.4561], ["Ga", 0.5035, 0.494, 0.4488], ["Ga", 0.7857, 0.7908, 0.4559], ["As", 0.1266, 0.3856, 0.4103], ["As", 0.3718, 0.1282, 0.4078], ["As", 0.1263, 0.8776, 0.4058], ["As", 0.3767, 0.6221, 0.4055], ["As", 0.6386, 0.3734, 0.4083], ["As", 0.8772, 0.1317, 0.4044], ["As", 0.628, 0.8754, 0.4097], ["As", 0.8817, 0.634, 0.412], ["Ga", 0.0033, 0.2546, 0.3619], ["Ga", 0.2496, 0.0027, 0.361], ["Ga", 0.0013, 0.7517, 0.3617], ["Ga", 0.2513, 0.5016, 0.3609], ["Ga", 0.5074, 0.2522, 0.3629], ["Ga", 0.7504, 0.0038, 0.3619], ["Ga", 0.503, 0.749, 0.3621], ["Ga", 0.7534, 0.504, 0.3634], ["As", 0.125, 0.125, 0.3161], ["As", 0.375, 0.375, 0.3161], ["As", 0.125, 0.625, 0.3161], ["As", 0.375, 0.875, 0.3161], ["As", 0.625, 0.125, 0.3161], ["As", 0.875, 0.375, 0.3161], ["As", 0.625, 0.625, 0.3161], ["As", 0.875, 0.875, 0.3161], ["Ga", 0.0, 0.0, 0.271], ["Ga", 0.25, 0.25, 0.271], ["Ga", 0.0, 0.5, 0.271], ["Ga", 0.25, 0.75, 0.271], ["Ga", 0.5, 0.0, 0.271], ["Ga", 0.75, 0.25, 0.271], ["Ga", 0.5, 0.5, 0.271], ["Ga", 0.75, 0.75, 0.271], ["As", 0.125, 0.375, 0.2258], ["As", 0.375, 0.125, 0.2258], ["As", 0.125, 0.875, 0.2258], ["As", 0.375, 0.625, 0.2258], ["As", 0.625, 0.375, 0.2258], ["As", 0.875, 0.125, 0.2258], ["As", 0.625, 0.875, 0.2258], ["As", 0.875, 0.625, 0.2258], ["Ga", 0.0, 0.25, 0.1807], ["Ga", 0.25, 0.0, 0.1807], ["Ga", 0.0, 0.75, 0.1807], ["Ga", 0.25, 0.5, 0.1807], ["Ga", 0.5, 0.25, 0.1807], ["Ga", 0.75, 0.0, 0.1807], ["Ga", 0.5, 0.75, 0.1807], ["Ga", 0.75, 0.5, 0.1807], ["As", 0.125, 0.125, 0.1355], ["As", 0.375, 0.375, 0.1355], ["As", 0.125, 0.625, 0.1355], ["As", 0.375, 0.875, 0.1355], ["As", 0.625, 0.125, 0.1355], ["As", 0.875, 0.375, 0.1355], ["As", 0.625, 0.625, 0.1355], ["As", 0.875, 0.875, 0.1355], ["Ga", 0.0013, 0.0044, 0.0878], ["Ga", 0.2517, 0.2469, 0.0885], ["Ga", 0.9985, 0.503, 0.0931], ["Ga", 0.2519, 0.7539, 0.0908], ["Ga", 0.4972, 0.0016, 0.0906], ["Ga", 0.7435, 0.2544, 0.0886], ["Ga", 0.5001, 0.4944, 0.0892], ["Ga", 0.7515, 0.7525, 0.0932], ["As", 0.1274, 0.3865, 0.0485], ["As", 0.3806, 0.1204, 0.0409], ["As", 0.1392, 0.8826, 0.0427], ["As", 0.3783, 0.6273, 0.0474], ["As", 0.6138, 0.3694, 0.0391], ["As", 0.8735, 0.1367, 0.0421], ["As", 0.6326, 0.8795, 0.0492], ["As", 0.8729, 0.6292, 0.0496], ["Ga", 0.9624, 0.3142, 0.0078], ["Ga", 0.2854, 0.9787, 0.9913], ["Ga", 0.0235, 0.7321, 0.0094], ["Ga", 0.2397, 0.5213, 0.0025], ["Ga", 0.5132, 0.2168, 0.9884], ["Ga", 0.7303, 0.0195, 0.002], ["Ga", 0.5172, 0.7446, 0.007], ["Ga", 0.7395, 0.5155, 0.0039], ["O", 0.6458, 0.0246, 0.7915], ["O", 0.8894, 0.3273, 0.7557], ["O", 0.9371, 0.7151, 0.572], ["O", 0.3827, 0.1839, 0.6574], ["Al", 0.0764, 0.0495, 0.8172], ["Hf", 0.072, 0.1688, 0.9156], ["O", 0.3119, 0.4443, 0.5631], ["O", 0.661, 0.2292, 0.6375], ["O", 0.197, 0.5558, 0.8955], ["O", 0.3376, 0.3485, 0.7946], ["O", 0.9424, 0.9654, 0.8135], ["O", 0.5268, 0.5572, 0.7875], ["Al", 0.2029, 0.3054, 0.821], ["O", 0.1327, 0.0567, 0.869], ["O", 0.7522, 0.9324, 0.9528], ["O", 0.8859, 0.1045, 0.635], ["O", 0.3329, 0.5713, 0.6406], ["O", 0.2275, 0.9228, 0.7158], ["Hf", 0.1121, 0.1704, 0.5393], ["O", 0.9641, 0.3029, 0.6749], ["O", 0.6098, 0.3447, 0.798], ["Al", 0.658, 0.0183, 0.9149], ["O", 0.5839, 0.576, 0.4893], ["O", 0.1685, 0.7084, 0.6766], ["Hf", 0.6781, 0.3002, 0.8601], ["O", 0.509, 0.2776, 0.5482], ["Al", 0.7436, 0.1048, 0.6134], ["O", 0.4845, 0.9975, 0.5054], ["O", 0.9918, 0.0394, 0.5642], ["O", 0.3796, 0.0784, 0.8651], ["Al", 0.9254, 0.1518, 0.6873], ["Hf", 0.6041, 0.5211, 0.7305], ["O", 0.987, 0.7989, 0.7444], ["O", 0.7534, 0.8599, 0.7442], ["Hf", 0.0278, 0.7929, 0.81], ["O", 0.3674, 0.7344, 0.7333], ["Hf", 0.8577, 0.6667, 0.6245], ["Hf", 0.7691, 0.9043, 0.8123], ["O", 0.1115, 0.428, 0.8045], ["O", 0.3959, 0.9785, 0.7819], ["O", 0.0252, 0.3043, 0.9542], ["O", 0.2472, 0.0983, 0.5662], ["Hf", 0.8973, 0.8887, 0.5409], ["O", 0.7622, 0.3611, 0.9075], ["Al", 0.0528, 0.3272, 0.6276], ["O", 0.5027, 0.0188, 0.586], ["Hf", 0.5175, 0.6658, 0.8405], ["Al", 0.2618, 0.0065, 0.8934], ["O", 0.6835, 0.9857, 0.6502], ["O", 0.0268, 0.7852, 0.8758], ["O", 0.7653, 0.9656, 0.8735], ["Al", 0.3197, 0.3611, 0.7383], ["Al", 0.027, 0.0463, 0.6204], ["O", 0.3078, 0.9713, 0.6443], ["Hf", 0.6014, 0.8735, 0.606], ["O", 0.9818, 0.7858, 0.9567], ["O", 0.3102, 0.8739, 0.565], ["O", 0.4157, 0.8558, 0.9775], ["O", 0.7922, 0.7288, 0.904], ["Hf", 0.8915, 0.8865, 0.9145], ["Al", 0.6567, 0.6661, 0.9198], ["O", 0.7661, 0.4659, 0.5602], ["O", 0.0725, 0.8308, 0.5321], ["O", 0.5566, 0.5461, 0.5828], ["Al", 0.2392, 0.5325, 0.5965], ["Al", 0.4899, 0.5617, 0.6344], ["O", 0.5428, 0.7875, 0.5467], ["O", 0.3328, 0.4625, 0.9618], ["O", 0.2235, 0.0693, 0.945], ["O", 0.1542, 0.9213, 0.8012], ["O", 0.5064, 0.9249, 0.704], ["O", 0.6657, 0.15, 0.4795], ["Hf", 0.2346, 0.1105, 0.6806], ["O", 0.4644, 0.3887, 0.721], ["O", 0.4296, 0.2453, 0.9407], ["O", 0.7097, 0.7291, 0.6022], ["O", 0.5588, 0.6067, 0.6815], ["O", 0.0075, 0.3211, 0.5718], ["O", 0.5904, 0.1622, 0.7253], ["Al", 0.1323, 0.5436, 0.7668], ["O", 0.1388, 0.6507, 0.4808], ["Hf", 0.6021, 0.1155, 0.5342], ["Hf", 0.379, 0.8322, 0.6815], ["O", 0.7364, 0.9798, 0.5677], ["O", 0.3985, 0.7985, 0.8304], ["Hf", 0.8835, 0.4515, 0.7072], ["Al", 0.901, 0.4047, 0.5374], ["O", 0.0932, 0.1999, 0.805], ["Al", 0.8457, 0.7433, 0.7271], ["Al", 0.8223, 0.6126, 0.8602], ["Al", 0.4712, 0.4162, 0.8156], ["O", 0.9891, 0.5278, 0.5177], ["O", 0.1227, 0.6214, 0.9803], ["O", 0.2451, 0.2669, 0.5094], ["O", 0.2421, 0.2358, 0.723], ["Al", 0.2093, 0.5588, 0.6775], ["O", 0.8563, 0.4832, 0.8295], ["O", 0.6422, 0.6331, 0.9753], ["O", 0.8906, 0.9179, 0.4781], ["O", 0.8558, 0.7332, 0.8193], ["O", 0.4879, 0.3302, 0.8654], ["O", 0.5084, 0.7071, 0.9081], ["O", 0.8616, 0.4258, 0.9801], ["Al", 0.0595, 0.6662, 0.533], ["O", 0.045, 0.0425, 0.6856], ["O", 0.4751, 0.7769, 0.6318], ["O", 0.1228, 0.1798, 0.6301], ["O", 0.16, 0.6829, 0.7909], ["O", 0.8135, 0.1151, 0.7232], ["O", 0.7041, 0.3785, 0.7143], ["O", 0.7257, 0.2074, 0.5669], ["O", 0.8989, 0.7711, 0.6728], ["Al", 0.348, 0.0125, 0.5926], ["Al", 0.4298, 0.8362, 0.9212], ["O", 0.8747, 0.3269, 0.4911], ["Al", 0.3718, 0.3466, 0.5288], ["O", 0.776, 0.6016, 0.7289], ["O", 0.8687, 0.5077, 0.6463], ["O", 0.1703, 0.6623, 0.5755], ["Al", 0.9092, 0.3914, 0.9225], ["O", 0.9377, 0.5438, 0.9043], ["O", 0.0831, 0.1028, 0.4843], ["O", 0.6185, 0.8134, 0.8258], ["Hf", 0.9477, 0.3438, 0.8172], ["Hf", 0.7256, 0.244, 0.7601], ["O", 0.978, 0.2917, 0.8791], ["O", 0.2333, 0.2992, 0.8766], ["O", 0.287, 0.8623, 0.9057], ["O", 0.0862, 0.8947, 0.6221], ["O", 0.4074, 0.5271, 0.8532], ["O", 0.5312, 0.9376, 0.8997], ["O", 0.4009, 0.386, 0.4745], ["O", 0.526, 0.4044, 0.6374], ["O", 0.7986, 0.2275, 0.821], ["Hf", 0.076, 0.8498, 0.6902], ["Hf", 0.0702, 0.6524, 0.917], ["O", 0.7765, 0.756, 0.5136], ["O", 0.2407, 0.4941, 0.7278], ["O", 0.0171, 0.542, 0.7293], ["Al", 0.1657, 0.8249, 0.5781], ["Al", 0.421, 0.862, 0.5251], ["Hf", 0.3229, 0.4377, 0.901], ["Hf", 0.6486, 0.6409, 0.5403], ["Hf", 0.6332, 0.3608, 0.5875], ["Al", 0.4583, 0.1923, 0.8903], ["O", 0.9592, 0.048, 0.9289], ["O", 0.3626, 0.8362, 0.4739], ["O", 0.626, 0.1071, 0.968], ["O", 0.1389, 0.4622, 0.6361], ["Hf", 0.2986, 0.8346, 0.7777], ["O", 0.6642, 0.5816, 0.87], ["Hf", 0.6579, 0.9952, 0.7166], ["Hf", 0.5237, 0.2634, 0.6772], ["Hf", 0.5026, 0.9614, 0.8291], ["O", 0.6105, 0.1459, 0.8822]]}, "structure_after_r2scan": {"lattice_angstrom": [[11.336, 0.0, 0.0], [0.0, 11.336, 0.0], [0.0, 0.0, 31.376]], "sites_fractional": [["Ga", 0.997, 0.0033, 0.4472], ["Ga", 0.2701, 0.2749, 0.4505], ["Ga", 0.0254, 0.5253, 0.4567], ["Ga", 0.2384, 0.7364, 0.4475], ["Ga", 0.4581, 0.9606, 0.4464], ["Ga", 0.7638, 0.2461, 0.4546], ["Ga", 0.4963, 0.4858, 0.4477], ["Ga", 0.7799, 0.784, 0.4549], ["As", 0.1223, 0.3797, 0.4094], ["As", 0.3692, 0.1231, 0.4072], ["As", 0.1229, 0.8738, 0.4055], ["As", 0.3725, 0.6168, 0.405], ["As", 0.6348, 0.3696, 0.4074], ["As", 0.8732, 0.1259, 0.4039], ["As", 0.624, 0.8708, 0.4088], ["As", 0.8784, 0.6298, 0.4111], ["Ga", 0.9997, 0.2506, 0.3617], ["Ga", 0.2466, 0.9996, 0.3607], ["Ga", 0.9985, 0.7487, 0.3614], ["Ga", 0.2472, 0.4972, 0.3606], ["Ga", 0.5042, 0.249, 0.3626], ["Ga", 0.7466, 0.9996, 0.3615], ["Ga", 0.4996, 0.7453, 0.3619], ["Ga", 0.751, 0.5016, 0.3631], ["As", 0.125, 0.125, 0.3161], ["As", 0.375, 0.375, 0.3161], ["As", 0.125, 0.625, 0.3161], ["As", 0.375, 0.875, 0.3161], ["As", 0.625, 0.125, 0.3161], ["As", 0.875, 0.375, 0.3161], ["As", 0.625, 0.625, 0.3161], ["As", 0.875, 0.875, 0.3161], ["Ga", 0.0, 0.0, 0.271], ["Ga", 0.25, 0.25, 0.271], ["Ga", 0.0, 0.5, 0.271], ["Ga", 0.25, 0.75, 0.271], ["Ga", 0.5, 0.0, 0.271], ["Ga", 0.75, 0.25, 0.271], ["Ga", 0.5, 0.5, 0.271], ["Ga", 0.75, 0.75, 0.271], ["As", 0.125, 0.375, 0.2258], ["As", 0.375, 0.125, 0.2258], ["As", 0.125, 0.875, 0.2258], ["As", 0.375, 0.625, 0.2258], ["As", 0.625, 0.375, 0.2258], ["As", 0.875, 0.125, 0.2258], ["As", 0.625, 0.875, 0.2258], ["As", 0.875, 0.625, 0.2258], ["Ga", 0.0, 0.25, 0.1807], ["Ga", 0.25, 0.0, 0.1807], ["Ga", 0.0, 0.75, 0.1807], ["Ga", 0.25, 0.5, 0.1807], ["Ga", 0.5, 0.25, 0.1807], ["Ga", 0.75, 0.0, 0.1807], ["Ga", 0.5, 0.75, 0.1807], ["Ga", 0.75, 0.5, 0.1807], ["As", 0.125, 0.125, 0.1355], ["As", 0.375, 0.375, 0.1355], ["As", 0.125, 0.625, 0.1355], ["As", 0.375, 0.875, 0.1355], ["As", 0.625, 0.125, 0.1355], ["As", 0.875, 0.375, 0.1355], ["As", 0.625, 0.625, 0.1355], ["As", 0.875, 0.875, 0.1355], ["Ga", 0.0007, 0.0035, 0.0875], ["Ga", 0.2518, 0.2458, 0.0884], ["Ga", 0.9992, 0.5016, 0.0926], ["Ga", 0.2514, 0.7535, 0.0905], ["Ga", 0.4972, 0.001, 0.0901], ["Ga", 0.7439, 0.2524, 0.0881], ["Ga", 0.5014, 0.4926, 0.089], ["Ga", 0.7524, 0.7509, 0.0927], ["As", 0.126, 0.3826, 0.0475], ["As", 0.3774, 0.1179, 0.0401], ["As", 0.1367, 0.8799, 0.0418], ["As", 0.3757, 0.6235, 0.0474], ["As", 0.6123, 0.3654, 0.0384], ["As", 0.8716, 0.1325, 0.041], ["As", 0.6309, 0.8761, 0.0484], ["As", 0.8727, 0.6264, 0.0487], ["Ga", 0.9604, 0.3094, 0.0069], ["Ga", 0.283, 0.9738, 0.9907], ["Ga", 0.0226, 0.728, 0.0079], ["Ga", 0.2382, 0.5176, 0.0017], ["Ga", 0.5084, 0.2126, 0.9869], ["Ga", 0.726, 0.0157, 0.0006], ["Ga", 0.5137, 0.7408, 0.007], ["Ga", 0.7389, 0.5114, 0.0036], ["O", 0.6331, 0.008, 0.7904], ["O", 0.8756, 0.3118, 0.7542], ["O", 0.9292, 0.7013, 0.5705], ["O", 0.3723, 0.1631, 0.6547], ["Al", 0.0658, 0.034, 0.8159], ["Hf", 0.0681, 0.1599, 0.9132], ["O", 0.3058, 0.4376, 0.5608], ["O", 0.6484, 0.2148, 0.6361], ["O", 0.1858, 0.5336, 0.8964], ["O", 0.3235, 0.3352, 0.7936], ["O", 0.9316, 0.9493, 0.8126], ["O", 0.5103, 0.5445, 0.7871], ["Al", 0.1894, 0.2913, 0.8206], ["O", 0.128, 0.043, 0.8667], ["O", 0.7489, 0.9277, 0.9515], ["O", 0.8748, 0.0907, 0.6337], ["O", 0.3221, 0.56, 0.6392], ["O", 0.2157, 0.9075, 0.7133], ["Hf", 0.1052, 0.1608, 0.5389], ["O", 0.9517, 0.2886, 0.6734], ["O", 0.5966, 0.3355, 0.7956], ["Al", 0.6534, 0.0097, 0.9132], ["O", 0.577, 0.5654, 0.4884], ["O", 0.1496, 0.6908, 0.6748], ["Hf", 0.6695, 0.297, 0.8594], ["O", 0.502, 0.2695, 0.5461], ["Al", 0.7325, 0.0913, 0.6122], ["O", 0.4802, 0.988, 0.5037], ["O", 0.9839, 0.0289, 0.5625], ["O", 0.3749, 0.0664, 0.8638], ["Al", 0.9134, 0.1374, 0.6861], ["Hf", 0.5896, 0.5049, 0.7304], ["O", 0.9739, 0.783, 0.7428], ["O", 0.7414, 0.8446, 0.7427], ["Hf", 0.0171, 0.7774, 0.8085], ["O", 0.3521, 0.7188, 0.7305], ["Hf", 0.8497, 0.6516, 0.6226], ["Hf", 0.7572, 0.8876, 0.8113], ["O", 0.098, 0.4136, 0.8035], ["O", 0.3828, 0.9633, 0.7806], ["O", 0.0196, 0.2923, 0.9528], ["O", 0.241, 0.088, 0.5648], ["Hf", 0.89, 0.8776, 0.5399], ["O", 0.7555, 0.3463, 0.9081], ["Al", 0.0416, 0.3139, 0.6266], ["O", 0.495, 0.0059, 0.5839], ["Hf", 0.5049, 0.6507, 0.8407], ["Al", 0.2559, 0.995, 0.8921], ["O", 0.672, 0.9723, 0.6492], ["O", 0.0197, 0.7688, 0.8739], ["O", 0.7566, 0.952, 0.8717], ["Al", 0.3062, 0.3455, 0.7372], ["Al", 0.0156, 0.0334, 0.6189], ["O", 0.2969, 0.9538, 0.642], ["Hf", 0.5933, 0.86, 0.6041], ["O", 0.9747, 0.7753, 0.955], ["O", 0.3024, 0.8638, 0.5628], ["O", 0.4108, 0.8513, 0.9771], ["O", 0.7824, 0.7166, 0.902], ["Hf", 0.8854, 0.8758, 0.9128], ["Al", 0.6482, 0.6545, 0.9191], ["O", 0.7592, 0.4563, 0.5587], ["O", 0.0643, 0.8199, 0.5307], ["O", 0.5507, 0.5332, 0.5823], ["Al", 0.2294, 0.5211, 0.5947], ["Al", 0.479, 0.5455, 0.633], ["O", 0.5361, 0.7759, 0.5449], ["O", 0.3316, 0.4563, 0.9614], ["O", 0.2205, 0.0596, 0.9434], ["O", 0.1416, 0.9063, 0.7981], ["O", 0.4945, 0.9107, 0.7031], ["O", 0.6556, 0.1433, 0.4776], ["Hf", 0.2226, 0.0925, 0.6794], ["O", 0.4502, 0.3724, 0.7191], ["O", 0.4217, 0.2385, 0.9389], ["O", 0.7026, 0.716, 0.6009], ["O", 0.545, 0.588, 0.6808], ["O", 0.9987, 0.311, 0.5705], ["O", 0.5784, 0.1472, 0.7237], ["Al", 0.118, 0.5277, 0.7652], ["O", 0.1311, 0.6433, 0.4788], ["Hf", 0.594, 0.108, 0.5324], ["Hf", 0.3699, 0.8177, 0.6793], ["O", 0.7303, 0.9678, 0.5671], ["O", 0.3872, 0.7813, 0.8279], ["Hf", 0.8681, 0.4367, 0.706], ["Al", 0.8937, 0.3952, 0.5359], ["O", 0.0803, 0.1854, 0.8037], ["Al", 0.8331, 0.7276, 0.7255], ["Al", 0.8122, 0.5985, 0.8598], ["Al", 0.4572, 0.4033, 0.8147], ["O", 0.9823, 0.5179, 0.5157], ["O", 0.1204, 0.616, 0.9792], ["O", 0.2383, 0.2576, 0.5081], ["O", 0.2319, 0.2195, 0.7207], ["Al", 0.1991, 0.5445, 0.6758], ["O", 0.8387, 0.4656, 0.8292], ["O", 0.6379, 0.6269, 0.9749], ["O", 0.8838, 0.9095, 0.4771], ["O", 0.8455, 0.7164, 0.8177], ["O", 0.4781, 0.3165, 0.8636], ["O", 0.5002, 0.6972, 0.9076], ["O", 0.8599, 0.4198, 0.9791], ["Al", 0.052, 0.656, 0.5316], ["O", 0.0329, 0.0279, 0.6841], ["O", 0.4684, 0.7635, 0.6302], ["O", 0.1115, 0.1664, 0.6283], ["O", 0.1478, 0.6668, 0.789], ["O", 0.8007, 0.101, 0.7217], ["O", 0.6899, 0.364, 0.7127], ["O", 0.7176, 0.1967, 0.5658], ["O", 0.8854, 0.7568, 0.6711], ["Al", 0.3406, 0.0023, 0.5917], ["Al", 0.4249, 0.8279, 0.9211], ["O", 0.8669, 0.3182, 0.4895], ["Al", 0.3649, 0.338, 0.5272], ["O", 0.7612, 0.5869, 0.7275], ["O", 0.858, 0.4928, 0.6448], ["O", 0.1628, 0.6518, 0.5738], ["Al", 0.9027, 0.3793, 0.9217], ["O", 0.9287, 0.5316, 0.9024], ["O", 0.0763, 0.0964, 0.4835], ["O", 0.6077, 0.797, 0.8254], ["Hf", 0.9346, 0.3291, 0.8159], ["Hf", 0.7118, 0.2305, 0.7591], ["O", 0.969, 0.2804, 0.8775], ["O", 0.22, 0.2822, 0.8762], ["O", 0.2837, 0.8509, 0.9034], ["O", 0.074, 0.8817, 0.6202], ["O", 0.3954, 0.5122, 0.8539], ["O", 0.5258, 0.9283, 0.8989], ["O", 0.3938, 0.3768, 0.4726], ["O", 0.5106, 0.3877, 0.6352], ["O", 0.7841, 0.2164, 0.8202], ["Hf", 0.0623, 0.8343, 0.6887], ["Hf", 0.0628, 0.6381, 0.916], ["O", 0.7697, 0.7446, 0.512], ["O", 0.2253, 0.4775, 0.726], ["O", 0.9991, 0.5267, 0.7297], ["Al", 0.1582, 0.8147, 0.5767], ["Al", 0.4153, 0.8534, 0.5237], ["Hf", 0.3158, 0.4185, 0.9017], ["Hf", 0.6427, 0.6287, 0.5393], ["Hf", 0.6252, 0.3493, 0.5869], ["Al", 0.4549, 0.1788, 0.8895], ["O", 0.9564, 0.0363, 0.9253], ["O", 0.358, 0.8288, 0.472], ["O", 0.6186, 0.1, 0.9672], ["O", 0.1301, 0.4477, 0.6341], ["Hf", 0.2866, 0.8188, 0.7757], ["O", 0.6532, 0.5649, 0.8701], ["Hf", 0.6469, 0.9808, 0.7152], ["Hf", 0.5096, 0.2473, 0.6754], ["Hf", 0.4903, 0.945, 0.8274], ["O", 0.6074, 0.1394, 0.8821]]}, "definitions": "The barrier for holes is the channel's valence edge less the insulator's, and that for electrons is the insulator's conduction edge less the channel's. By our own rule, the glass's valence edge passes over one filled level for every 20 anions, which in oxides usually puts it 0.2 to 0.7 eV under the highest, and with nitrogen can put it further. Its conduction edge passes over up to as many empty levels that are spread over fewer than ten atoms.", "run_times": ["r²SCAN and HSE06 on the channel's crystal in our DFT code (8 atoms): 46 s on 16 vCPUs (Intel Xeon).", "melt, quench and vibrations of the glass with PET-MAD, 6 runs (110 atoms): 1,183 to 3,055 s each on 4 vCPUs (AMD EPYC, Intel Xeon).", "r²SCAN relaxation of the glass in our DFT code, 6 runs (110 atoms): 103 to 421 s each on 16 vCPUs (AMD EPYC, Intel Xeon).", "levels of the glass in our DFT code, once with HSE06 and twice with dielectric-dependent PBE0, 6 runs (110 atoms): 289 to 497 s each on 16 vCPUs (AMD EPYC).", "melt and quench of the insulator on the channel with PET-MAD, 10 runs (243 atoms): 482 to 1,352 s each on 16 vCPUs (AMD EPYC, Intel Xeon).", "r²SCAN relaxation of the stack in our DFT code, 10 runs (243 atoms): 328 to 723 s each on 16 vCPUs (AMD EPYC, Intel Xeon)."]}